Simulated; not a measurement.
{"formula": "YAgIn", "space_group": "Pnma", "property": "electric field gradients and quadrupole couplings", "method": {"name": "r²SCAN", "program": "dft", "known_error": "In our tests on 74 crystals, 83 quadrupole couplings of various elements lay typically 10% from the measured ones, and within 25% four times in five, though small ones can be far off."}, "notes": ["The gradients are for atoms at rest. Vzz is the tensor's principal value of largest size. A coupling is the size of eQVzz/h, for the isotope's tabulated quadrupole moment Q (Stone, IAEA, INDC(NDS)-0833, 2021).", "Spin–orbit coupling is left out, which can move the gradients at and beside In. In our tests it moved some heavy elements' by next to nothing, and Bi's in Bi₂Se₃ by over half."], "caution": "Some of these results are doubtful; see the notes after them.", "structure": {"cell": {"a": 7.284, "b": 4.75, "c": 8.17}, "sites": [["Y", "4c", 0.0053, 0.25, 0.2194], ["Ag", "4c", 0.2899, 0.25, 0.9164], ["In", "4c", 0.2073, 0.25, 0.5858]], "relaxed_in": "r²SCAN", "starting_structure": "a calculated one from the Alexandria database"}, "values": {"sites": {"Y": {"Vzz_1e21_V_per_m2": -2.47, "asymmetry": 0.35}, "Ag": {"Vzz_1e21_V_per_m2": 6.44, "asymmetry": 0.04}, "In": {"Vzz_1e21_V_per_m2": 12.4, "asymmetry": 0.0, "Vzz_axis": "towards a neighbouring Ag", "isotope": "115In", "quadrupole_coupling_size_MHz": 232, "highest_NQR_line_MHz": 38.6}}}, "ground_state": {"method": "r²SCAN", "program": "dft", "energy_above_hull_meV_per_atom": 14, "magnetic_order": "none"}, "notes_on_the_results": {"notes": ["Among the atoms of In, Vzz lies along 2 different directions.", "By Löwdin's projections, In's p orbital along the axis of Vzz holds 0.86 electrons, and the two across it 0.99 each on average. These counts move charge from anions to cations, so they compare only between sites with like neighbours, and to about 0.03 electron. In our tests an imbalance of under 0.2 electron followed the gradient poorly.", "At Y and Ag, a coarser mesh of k-points may change the gradient by up to a quarter, or by 0.04 × 10²¹ V/m² where it is small.", "The remaining notes are on the crystal's structure and ground state.", "The crystal lies 14 meV per atom above another structure of this formula, one built by analogy with a form of YAuIn, in space group P-62m."]}, "run_times": {"this_property": ["r²SCAN single point with electric field gradients, 2 runs (12 atoms): 20 s (320 k-points) and 28 s (672 k-points) on 16 vCPUs (Intel Xeon).", "r²SCAN single point (12 atoms, 320 k-points): 20 s on 16 vCPUs (Intel Xeon).", "Together these used 18 vCPU-minutes."]}}